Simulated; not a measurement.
{"formula": "FrRbTeF6", "space_group": "P3", "property": "spin–orbit splittings at the band edges", "method": {"name": "r²SCAN with spin–orbit coupling", "program": "dft", "known_error": "In our tests on 11 semiconductors with no atom heavier than tellurium, r²SCAN's split-off energies were typically 5% under the measured ones (in Carrier and Wei, arXiv:cond-mat/0403409), while its gaps are usually too narrow, and its spin splittings have had only one test against measurement (Sakano et al., arXiv:1205.3005)."}, "notes": ["The bands, and so the gap, were made self-consistent with spin–orbit coupling, with no atom moved.", "Coordinates of k are in the reciprocal axes of the conventional cell.", "The remaining notes are on the crystal's structure and ground state.", "Nearly all the compounds of Fr from which the hull is built are copies of like elements' compounds, so a missing competing phase is likelier than usual.", "The gap of a halide in r²SCAN is typically 25 to 35% too narrow, by our tests.", "With spin–orbit coupling a gap in r²SCAN is usually too narrow, so it needn't be nearer the real one than the gap without."], "structure": {"cell": {"a": 6.701, "c": 4.442}, "sites": [["Fr", "1a", 0, 0, 0], ["Rb", "1b", "1/3", "2/3", 0.3968], ["Te", "1c", "2/3", "1/3", 0.7672], ["F", "3d", 0.0223, 0.4686, 0.8937], ["F", "3d", 0.4113, 0.2364, 0.4774]], "relaxed_in": "r²SCAN", "starting_structure": "a guess, made by putting other elements into another crystal's structure, with its cell estimated from like compounds, by learned potentials and a fit to DFT's volumes"}, "values": {"r²SCAN_gap_without_the_coupling_eV": 5.25, "r²SCAN_gap_with_the_coupling_eV": 4.99, "valence_top_at": "near k = (0.67, −0.33, 0.42)", "conduction_bottom_at": "near k = (0.17, 0.01, 0.01)", "valence_spin_splitting_meV": 4, "conduction_spin_splitting_meV": 160, "conduction_spin_splitting_coefficient_α_eV_Å": 0.51}, "ground_state": {"method": "r²SCAN", "program": "dft", "energy_above_hull_meV_per_atom": 3, "magnetic_order": "none"}, "notes_on_the_results": {"notes": ["Without the coupling, the conduction edge at L has three levels within 907 meV. With it, the second pair of levels there lies 852 meV higher than the first, and the third 1.24 eV higher. The closest fit to one threefold level has a split-off energy of 680 meV. That doesn't count as a value, since levels so far apart may be unrelated, and fit by chance.", "Without the coupling, the valence edge isn't a threefold level that lies clear of the other bands, so it gets no split-off energy.", "Spins at the valence edge: the band's two branches lie 3.6 meV apart. The edge is a valley away from the k-points at which time reversal makes them meet, so it has no linear coefficient.", "Spins at the conduction edge: the band's two branches lie 163 meV apart. The edge lies 0.189 Å⁻¹ from Γ, where time reversal makes them meet, and 47 meV lower than the band there. Near Γ they part by 2αk, with a linear coefficient α of 0.51 eV Å across [0 0 1] and 0.06 along it. The spins circle round the point at right angles to k, in Rashba's pattern. Their component along any one axis makes up at most 50% of their squared length, with each direction of k weighted by its splitting squared. Rashba's pattern makes up 100% of the spins' squared length, with the same weights."]}, "run_times": {"this_property": ["r²SCAN+SOC single point with band energies (9 atoms, 48 k-points, with a search for the band edges over many further k-points): 4.7 min on 16 vCPUs (Intel Xeon)."]}}